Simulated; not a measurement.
{"formula": "Hf2Ni3Si4", "space_group": "Cmce", "property": "orbital make-up of the electronic states", "method": {"name": "r²SCAN, with Löwdin's projections of the states", "program": "our DFT code", "known_error": "In our tests on 61 crystals, our DFT code and VASP agreed within 0.05 eV on a centre and 1 point on a share nine times in ten, but another choice of orbitals often changes a share by 10 to 60% of itself, and typically moves a centre by 0.1 eV, or by 0.3 for an early metal's d and 0.7 for a metal's p."}, "notes": ["Our DFT code projects the states on free atoms' orbitals, made orthogonal by Löwdin's method, and our own script averages over energy, so counts and shares are approximate.", "A shell's centre is the mean energy of the middle 80% of its filled states, over all its element's atoms, and its marks are the means around their 10% and 90% points. Its count includes its share of the bonds, so a formally empty shell has one too.", "Energies are from the Fermi level, and states are counted down to −12 eV, or −17 for Hf 5d and Si 3p. A shell may have gaps between its marks, so its centre is a mean and needn't be a level. Weight in a distant band can pull a mark far out, and the centre too.", "Densities of states are of both spins, and are converged to about 5%, except beside narrow peaks and in dips. Those at the Fermi level are averaged over about 0.1 eV, so beside a steep edge they take in its tail.", "The rest of the states lies in shells that aren't named, such as most elements' outer s, or in no orbital, as between the atoms. Most metals' empty p shells aren't projected on, so their neighbours' counts and shares take in part of that weight.", "These states are calculated without spin–orbit coupling, which would split Hf 5d."], "structure": {"cell": {"a": 5.15, "b": 13.583, "c": 6.825}, "sites": [["Hf", "8f", 0, 0.1038, 0.4017], ["Ni", "4a", 0, 0, 0], ["Ni", "8e", 0.25, 0.2709, 0.25], ["Si", "8e", 0.25, 0.4381, 0.25], ["Si", "8f", 0, 0.1815, 0.022]], "relaxed_in": "r²SCAN", "starting_structure": "a calculated one from the Materials Project"}, "values": {"filled_shells": {"Hf 5d": {"electrons_per_atom": 3.4, "centre_eV": -3.2, "lower_mark_eV": -8.0, "upper_mark_eV": -0.6}, "Ni 3d": {"electrons_per_atom": 8.9, "centre_eV": -2.89, "lower_mark_eV": -4.7, "upper_mark_eV": -1.3}, "Si 3p": {"electrons_per_atom": 2.9, "centre_eV": -4.61, "lower_mark_eV": -8.8, "upper_mark_eV": -1.4}}, "states_at_the_fermi_level_per_eV_per_atom": 0.33, "mean_states_per_eV_per_atom_in_ranges_from_the_fermi_level": {"−1.5 to 0 eV": 0.48, "−0.3 to 0 eV": 0.33, "0 to 0.3 eV": 0.36, "0 to 1.5 eV": 0.34}, "shares_at_the_fermi_level_percent": {"Ni 3d": 36, "Hf 5d": 35, "Si 3p": 20, "the rest": 9}, "states_at_the_fermi_level_per_eV_per_atom_of_its_element": {"Hf 5d": 0.53, "Ni 3d": 0.36, "Si 3p": 0.15}}, "ground_state": {"method": "r²SCAN", "program": "our DFT code", "energy_above_hull_meV_per_atom": 0, "magnetic_order": "none"}, "notes_on_the_results": {"notes": ["Within 1.5 eV of the Fermi level the density of states, per eV and atom and averaged over about 0.1 eV, is highest (0.75) at the lower end of that range. Within 1.5 eV of the Fermi level it is lowest (0.18) at +0.70 eV."]}, "run_times": {"this_property": ["Our DFT code, r²SCAN single point with density of states (18 atoms, 320 k-points, 1,960-point k-mesh for the density of states): 63 s on 16 vCPUs (AMD EPYC)."]}}